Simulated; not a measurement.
{"formula": "NbCoIr", "space_group": "P6_3/mmc", "property": "Mössbauer parameters", "of": {"nucleus": "193Ir"}, "method": {"name": "r²SCAN", "program": "dft", "known_error": "These runs use the DFT code's usual PAW data, as the ground state did."}, "notes": ["The hyperfine field rests on the calculated magnetic order, leaves out its orbital and dipolar parts, which can be as large, and isn't given as a value. It has hardly been tested at this nucleus, and may be several times off.", "Spin–orbit coupling is left out, which can move the gradients at and beside Ir. In our tests it moved some heavy elements' by next to nothing, and Bi's in Bi₂Se₃ by over half.", "The gradients are those of the magnetic state, whose order, uneven filling of the orbitals or slight distortion can give a site a gradient or an asymmetry that the structure's symmetry forbids.", "The remaining notes are on the crystal's structure and ground state.", "r²SCAN puts the magnetic metals Cr, Fe and Co too low in energy beside many of their compounds, so one that has been made can seem unstable, most of all where that element is among its competing phases.", "r²SCAN can give a metal moments that are too large, or that the real one lacks, and can choose the wrong order."], "values": {"sites": {"Ir": {"isomer_shift_mm_per_s": 1.08, "quadrupole_splitting_mm_per_s": -2.07, "Vzz_1e21_V_per_m2": -13.4, "asymmetry": 0, "Vzz_axis": "along c (towards a neighbouring Ir)", "contact_hyperfine_field_T": null}}}, "structure": {"cell": {"a": 4.245, "c": 5.36}, "sites": [["Nb", "2c", "1/3", "2/3", 0.25], ["Co", "2d", "1/3", "2/3", 0.75], ["Ir", "2a", 0, 0, 0]], "relaxed_in": "r²SCAN", "starting_structure": "a calculated one from the Open Quantum Materials Database"}, "ground_state": {"method": "r²SCAN", "program": "dft", "energy_above_hull_meV_per_atom": 21, "magnetic_order": "antiferromagnetic"}, "notes_on_the_results": {"notes": ["The parameters are for atoms at rest. Velocities are for the γ ray of 73 keV. The splitting has the sign of eQVzz, for the ground level's tabulated quadrupole moment Q of +751 mb (Stone, IAEA, INDC(NDS)-0833, 2021).", "At Ir the calculation gives a contact hyperfine field of zero.", "By Löwdin's projections in the DFT code, Ir's d orbitals hold 7.92 electrons, and dxy + dx²−y² − (dxz + dyz)/2 − dz² is +0.01, with z along the axis of Vzz. These counts move charge from anions to cations, so they compare only between sites with like neighbours, and to about 0.03 electron. A positive imbalance makes Vzz more positive, but uneven p orbitals, which aren't counted, often outweigh it.", "The isomer shift is against Ir metal, from the density at the nucleus by a straight line that is fitted to the measured shifts of 7 sites. So few sites make the known error itself unsure, and five of them are complex ions, which we calculated in salts of our own choice."]}, "run_times": {"this_property": ["r²SCAN single point with electric field gradients (6 atoms, 5,415 k-points, spin-polarised): 2.2 min on 4 vCPUs (Intel Xeon).", "r²SCAN single point with electric field gradients on a coarser k-mesh as a check (6 atoms, 2,700 k-points, spin-polarised): 2.1 min on 4 vCPUs (Intel Xeon).", "r²SCAN single point (6 atoms, 1,296 k-points, spin-polarised): 98 s on 4 vCPUs (AMD EPYC).", "Together these used 24 vCPU-minutes."]}}